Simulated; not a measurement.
{"material": "amorphous SiO₂/largely crystalline HfO₂ with an oxide layer of 75% Ho and 25% Ce", "family": "dipole layers between amorphous silica and largely crystalline hafnia", "design": {"dopant": "Ho", "codopant": "Ce", "share": 25}, "added_cations_1e14_per_cm2": {"Ce": 1.81, "Ho": 5.44}, "method": "Learned potentials made this structure. NEP89 quenched the two films, and PET-MAD relaxed them, and then, with every mass set to 25 u, melted the middle of the stack at 5000 K, held it at 3200 K for 4.5 ps, cooled it to 1400 K in 9 ps and then to 100 K, and relaxed it. r²SCAN in our DFT code at 500 eV (PAW, Γ point, dipole correction) then relaxed it for up to 12 steps, towards 0.12 eV/Å. Atoms tagged 0 stayed where the potentials put them, and those tagged 2 moved as one body. The undoped stacks' and crystalline oxides' values were calculated beforehand in our DFT code, with the same PAW files. A threshold shift is the vacuum step of a blank, which is the same stack with a layer of HfO₂, less this stack's. The learned potential is poor for open 4f shells, so it melted Y in place of Ho, and only the DFT relaxation tells the two apart. There Ho is trivalent, with its 4f electrons held in the core, so their levels are left out of the gap.", "check_against_measurements": "This method missed its check: for six elements, differences between mean shifts were 0.32 V off, where 0.25 was allowed and predicting no change gives 0.44. That supports a large change's direction, and not its size. The other quantities are unchecked. No measured shift was compared for Ce. No measured shift was compared for Ho.", "limits": "There is no silicon channel, gate metal or fixed charge, and the layer was put at the interface by hand. The potentials have no explicit long-range electrostatics. PET-MAD's energies favour large dipoles more than r²SCAN's do, so it probably exaggerates differences between layers. The slab's free faces can set its gap. The melt's height is fixed by an assumed volume for each oxide, which the added thickness mostly repeats.", "note": "This is one small glass. Its step scatters from glass to glass by 0.6 to 1.2 V, depending on the layer, so only the mean of many is a prediction. A state's shares are as our DFT code divides it among the atoms, and another division would give other shares.", "caution": "Some of these results are doubtful; see the notes after them.", "zero_of_the_shifts": "The blank only adds HfO₂ to HfO₂, which should shift nothing, yet its vacuum step lies 0.26 ± 0.05 V from that of the stack with no layer, for an unknown cause. So the zero of these shifts is unsure by about that much, and those from the blank were mostly more negative than the measured ones.", "threshold_shift_of_all_cells_V": {"mean": -0.411, "standard_error": 0.067, "cells": 126, "mean_from_the_stack_with_no_layer": -0.133}, "left_out_of_the_mean_because": "the gap was under 0.2 eV", "r2SCAN": {"vacuum_step_hafnia_less_silica_eV": -0.998, "slab_gap_eV": 0.078, "highest_filled_state_shares": {"Si": 0.0, "O": 0.94, "Hf": 0.03, "Ho": 0.01, "Ce": 0.03}, "lowest_empty_state_shares": {"Si": 0.0, "O": 0.04, "Hf": 0.0, "Ho": 0.0, "Ce": 0.96}, "threshold_shift_V": -0.696, "largest_force_left_eV_per_angstrom": 0.076, "dopants": {"Ce": {"effective_coordination_number": 5.28, "oxygen_bond_angstrom": 2.271, "share_of_its_oxygens_on_Si": 0.5, "share_of_its_oxygens_on_Hf": 0.58}, "Ho": {"effective_coordination_number": 5.37, "oxygen_bond_angstrom": 2.238, "share_of_its_oxygens_on_Si": 0.69, "share_of_its_oxygens_on_Hf": 0.48}}, "Si_O_Si_bridges": 35, "oxygens_on_one_Si": 26, "O_O_bonds": 0}, "structure_from_the_learned_potentials": {"cell_angstrom": [10.5, 10.5, 29.0], "elements": "Si O O O O O Si O O O O O Si Si O Si O O O Si O O O Si O Si Si Si O O Si Si O Si Si Si O O O Si Si O Si O O Si O O O O O Si O Si O O O O Si O Si O Si O O O O O O O O O O O O O O O Hf Hf O O O O O Hf Hf Hf Hf O O O O O O O Hf O Hf Hf O Hf O Hf Hf O O O O O Hf O O O O O O Hf O O O Hf O O Hf Hf O Hf O O Hf O Hf Hf O Hf O O O O O O Hf Hf O O O Ho O Ce O Ho Ho O Ho Ce O Ho O O Ho O O O O", "tags": "110111110011111110000100100001110110001000001000001010101010001011100111111222121221212111212211212222212221112112122112121111122212212211122211111111111111111111111", "positions_angstrom": [[1.567, 9.817, 14.837], [5.418, 7.95, 11.724], [5.498, 1.942, 7.616], [5.922, 1.505, 15.06], [8.172, 9.008, 16.047], [3.507, 7.558, 9.978], [2.421, 6.567, 9.282], [4.23, 8.049, 17.695], [8.62, 5.064, 6.517], [3.021, 6.167, 7.823], [2.198, 1.666, 11.464], [7.942, 0.115, 14.122], [4.674, 8.568, 10.38], [6.277, 5.309, 17.552], [3.97, 7.182, 13.985], [9.047, 9.622, 14.809], [6.864, 3.196, 12.363], [2.45, 4.68, 5.614], [6.457, 4.384, 7.846], [3.416, 8.642, 6.078], [3.221, 0.674, 7.256], [8.321, 5.915, 9.03], [1.993, 8.897, 6.874], [6.089, 3.212, 6.794], [10.226, 5.869, 14.114], [8.752, 9.887, 7.139], [2.376, 6.126, 6.308], [6.188, 8.374, 7.629], [5.011, 3.895, 5.791], [4.44, 1.477, 12.478], [5.31, 7.07, 13.152], [3.641, 1.026, 11.122], [9.232, 0.253, 5.839], [8.754, 6.116, 10.586], [3.614, 9.244, 16.84], [0.744, 7.982, 7.4], [3.233, 3.182, 7.609], [9.786, 8.64, 7.311], [1.09, 7.51, 8.941], [7.53, 5.58, 7.633], [8.826, 3.444, 6.418], [0.48, 1.343, 7.457], [0.002, 1.269, 5.897], [3.533, 9.895, 5.047], [2.137, 5.343, 10.234], [3.462, 3.5, 6.01], [7.404, 2.807, 5.946], [4.726, 8.61, 7.011], [8.807, 0.345, 8.458], [3.287, 2.171, 5.103], [1.442, 8.987, 13.436], [3.953, 1.818, 8.158], [0.409, 3.385, 12.835], [2.821, 0.724, 5.65], [7.676, 4.927, 14.166], [9.991, 2.781, 5.49], [7.691, 6.062, 17.229], [9.069, 2.975, 7.96], [6.936, 4.744, 12.774], [6.768, 6.92, 7.21], [9.789, 1.638, 8.517], [0.836, 6.633, 6.47], [0.589, 4.484, 14.045], [7.237, 9.408, 6.965], [4.039, 1.758, 9.73], [10.313, 1.978, 9.952], [7.51, 5.635, 11.525], [3.229, 7.18, 5.397], [1.272, 0.677, 5.136], [5.413, 5.427, 12.947], [9.227, 3.272, 18.218], [5.89, 8.598, 9.257], [2.291, 8.881, 15.941], [2.088, 5.051, 13.587], [2.312, 7.128, 19.174], [10.054, 5.392, 23.904], [1.996, 5.398, 23.943], [7.564, 3.65, 22.135], [4.809, 3.379, 19.76], [0.848, 0.142, 23.523], [9.758, 7.294, 18.399], [10.091, 3.641, 21.946], [1.998, 8.891, 23.943], [6.392, 3.807, 18.242], [4.798, 5.404, 23.885], [2.175, 0.286, 19.559], [3.429, 8.896, 22.408], [3.693, 5.383, 14.988], [6.76, 0.096, 16.219], [3.741, 9.3, 20.216], [4.8, 1.903, 23.886], [8.21, 1.396, 16.738], [10.09, 7.144, 21.947], [4.839, 7.148, 21.926], [3.68, 1.703, 20.231], [8.902, 1.942, 20.319], [8.682, 5.399, 22.431], [3.838, 5.238, 20.17], [8.681, 1.9, 22.43], [0.849, 7.144, 23.525], [7.567, 7.151, 22.135], [6.089, 0.152, 23.518], [4.798, 8.901, 23.882], [0.428, 7.284, 19.943], [0.85, 3.643, 23.525], [2.31, 0.144, 22.125], [4.838, 3.647, 21.93], [10.479, 10.289, 15.227], [0.958, 1.656, 20.357], [3.841, 3.356, 18.025], [6.091, 3.65, 23.518], [3.11, 0.067, 17.742], [7.754, 0.096, 19.094], [7.238, 5.401, 23.948], [6.785, 0.158, 11.701], [2.313, 3.647, 22.128], [10.054, 8.9, 23.902], [7.614, 2.138, 18.598], [5.26, 5.408, 16.322], [2.0, 1.893, 23.943], [0.312, 0.426, 18.225], [6.091, 7.151, 23.515], [8.567, 5.654, 20.315], [0.966, 9.273, 20.117], [4.37, 7.388, 19.585], [6.391, 1.453, 13.071], [6.264, 2.01, 20.19], [3.43, 1.896, 22.411], [7.241, 1.903, 23.953], [7.563, 0.153, 22.136], [7.914, 7.124, 19.239], [7.238, 8.903, 23.949], [3.429, 5.399, 22.41], [5.718, 0.007, 19.869], [2.31, 7.146, 22.123], [8.681, 8.902, 22.429], [8.916, 8.663, 20.361], [1.224, 3.186, 18.181], [5.928, 6.188, 18.898], [4.837, 0.15, 21.929], [10.058, 1.893, 23.899], [10.089, 0.14, 21.944], [10.471, 3.339, 19.827], [9.703, 0.019, 19.832], [6.675, 7.616, 13.838], [0.656, 3.491, 15.307], [3.766, 3.358, 14.933], [4.103, 1.784, 16.445], [9.286, 8.385, 13.769], [0.591, 7.229, 12.493], [10.107, 5.391, 11.051], [2.414, 2.436, 13.544], [0.885, 3.585, 10.742], [6.214, 8.548, 19.745], [10.384, 2.026, 16.751], [2.282, 5.033, 18.226], [0.777, 5.198, 19.902], [7.621, 8.834, 12.193], [4.816, 9.87, 15.944], [5.75, 0.912, 17.876], [8.301, 6.653, 15.175], [2.298, 0.782, 14.916], [9.08, 7.67, 11.033], [2.344, 5.774, 16.288], [3.939, 9.953, 10.788]]}, "structure_after_r2SCAN": {"cell_angstrom": [10.5, 10.5, 29.0], "elements": "Si O O O O O Si O O O O O Si Si O Si O O O Si O O O Si O Si Si Si O O Si Si O Si Si Si O O O Si Si O Si O O Si O O O O O Si O Si O O O O Si O Si O Si O O O O O O O O O O O O O O O Hf Hf O O O O O Hf Hf Hf Hf O O O O O O O Hf O Hf Hf O Hf O Hf Hf O O O O O Hf O O O O O O Hf O O O Hf O O Hf Hf O Hf O O Hf O Hf Hf O Hf O O O O O O Hf Hf O O O Ho O Ce O Ho Ho O Ho Ce O Ho O O Ho O O O O", "tags": "110111110011111110000100100001110110001000001000001010101010001011100111111222121221212111212211212222212221112112122112121111122212212211122211111111111111111111111", "positions_angstrom": [[1.561, 9.428, 14.738], [5.425, 7.78, 11.698], [5.498, 1.942, 7.616], [5.926, 1.115, 14.935], [8.17, 8.603, 15.948], [3.541, 7.448, 9.975], [2.399, 6.551, 9.276], [4.233, 7.62, 17.506], [8.62, 5.064, 6.517], [3.021, 6.167, 7.823], [2.156, 1.471, 11.39], [7.987, -0.332, 13.949], [4.705, 8.459, 10.368], [6.236, 4.869, 17.366], [3.925, 6.881, 13.873], [9.064, 9.223, 14.738], [6.79, 2.935, 12.189], [2.45, 4.68, 5.614], [6.457, 4.384, 7.846], [3.416, 8.642, 6.078], [3.221, 0.674, 7.256], [8.365, 5.884, 9.005], [1.993, 8.897, 6.874], [6.089, 3.212, 6.794], [10.213, 5.515, 14.1], [8.752, 9.887, 7.139], [2.376, 6.126, 6.308], [6.188, 8.374, 7.629], [5.011, 3.895, 5.791], [4.388, 1.293, 12.44], [5.284, 6.816, 13.066], [3.624, 0.888, 11.06], [9.232, 0.253, 5.839], [8.738, 5.941, 10.57], [3.625, 8.82, 16.658], [0.744, 7.982, 7.4], [3.233, 3.182, 7.609], [9.786, 8.64, 7.311], [1.092, 7.518, 8.939], [7.53, 5.58, 7.633], [8.826, 3.444, 6.418], [0.48, 1.343, 7.457], [0.002, 1.269, 5.897], [3.533, 9.895, 5.047], [2.013, 5.377, 10.271], [3.462, 3.5, 6.01], [7.404, 2.807, 5.946], [4.726, 8.61, 7.011], [8.807, 0.345, 8.458], [3.287, 2.171, 5.103], [1.423, 8.628, 13.308], [3.953, 1.818, 8.158], [0.284, 3.049, 12.764], [2.821, 0.724, 5.65], [7.653, 4.614, 14.01], [9.991, 2.781, 5.49], [7.651, 5.622, 17.06], [9.069, 2.975, 7.96], [6.886, 4.473, 12.628], [6.768, 6.92, 7.21], [9.789, 1.638, 8.517], [0.836, 6.633, 6.47], [0.558, 4.124, 13.965], [7.237, 9.408, 6.965], [4.037, 1.714, 9.728], [10.306, 1.981, 9.952], [7.46, 5.42, 11.413], [3.229, 7.18, 5.397], [1.272, 0.677, 5.136], [5.376, 5.174, 12.803], [9.197, 2.853, 18.024], [5.919, 8.525, 9.256], [2.266, 8.45, 15.802], [2.001, 4.733, 13.366], [2.276, 6.667, 18.944], [9.992, 4.931, 23.687], [1.935, 4.937, 23.726], [7.503, 3.188, 21.918], [4.762, 2.928, 19.558], [0.787, -0.319, 23.307], [9.719, 6.828, 18.202], [10.03, 3.18, 21.73], [1.936, 8.43, 23.727], [6.353, 3.362, 18.021], [4.737, 4.943, 23.668], [2.139, -0.159, 19.347], [3.368, 8.435, 22.192], [3.702, 5.008, 14.79], [6.732, -0.322, 16.102], [3.689, 8.855, 19.997], [4.738, 1.442, 23.67], [8.206, 0.984, 16.538], [10.029, 6.682, 21.73], [4.778, 6.687, 21.71], [3.624, 1.26, 20.017], [8.856, 1.483, 20.099], [8.62, 4.938, 22.214], [3.779, 4.778, 19.951], [8.62, 1.438, 22.214], [0.788, 6.683, 23.309], [7.505, 6.69, 21.919], [6.028, -0.309, 23.302], [4.737, 8.44, 23.666], [0.397, 6.834, 19.738], [0.789, 3.182, 23.309], [2.249, -0.317, 21.909], [4.777, 3.186, 21.714], [10.492, 9.906, 15.126], [0.894, 1.175, 20.163], [3.813, 2.922, 17.81], [6.03, 3.189, 23.302], [3.127, -0.353, 17.545], [7.708, -0.354, 18.836], [7.177, 4.94, 23.731], [6.661, -0.151, 11.645], [2.252, 3.186, 21.912], [9.992, 8.439, 23.686], [7.584, 1.711, 18.406], [5.242, 5.0, 16.12], [1.939, 1.432, 23.726], [0.275, 0.004, 18.008], [6.03, 6.69, 23.299], [8.495, 5.176, 20.101], [0.923, 8.826, 19.885], [4.32, 6.938, 19.398], [6.344, 1.199, 12.961], [6.223, 1.56, 19.988], [3.369, 1.435, 22.195], [7.18, 1.442, 23.736], [7.502, -0.308, 21.92], [7.868, 6.672, 19.063], [7.177, 8.442, 23.732], [3.368, 4.938, 22.194], [5.683, -0.444, 19.697], [2.249, 6.685, 21.907], [8.62, 8.441, 22.213], [8.871, 8.208, 20.147], [1.195, 2.706, 18.005], [5.872, 5.736, 18.708], [4.776, -0.312, 21.713], [9.997, 1.432, 23.683], [10.028, -0.321, 21.727], [10.438, 2.888, 19.638], [9.669, -0.439, 19.612], [6.664, 7.296, 13.78], [0.745, 3.087, 15.179], [3.729, 2.983, 14.748], [4.095, 1.377, 16.266], [9.342, 7.962, 13.728], [0.549, 6.854, 12.469], [10.06, 5.173, 11.099], [2.298, 2.052, 13.506], [0.973, 3.448, 10.788], [6.17, 8.103, 19.566], [10.353, 1.624, 16.605], [2.237, 4.585, 18.007], [0.738, 4.747, 19.698], [7.597, 8.597, 12.223], [4.809, 9.438, 15.732], [5.707, 0.506, 17.68], [8.27, 6.288, 15.088], [2.316, 0.37, 14.798], [9.123, 7.453, 11.093], [2.348, 5.391, 16.061], [3.932, 9.835, 10.708]]}, "notes_on_the_results": {"known_limit": "Where our DFT code holds a lanthanide's 4f shell in the core, it uses pslibrary's PAW files with an added f projector. That projector was set by agreement with VASP, so a repeat in VASP isn't wholly independent. "}, "run_times": ["melt and quench of 2 cells with the learned potential PET-MAD, 64 runs (165 atoms): 2,097 to 5,542 s each on 4 vCPUs (AMD EPYC, Intel Xeon).", "r²SCAN relaxation in our DFT code, 128 runs (165 atoms): 341 to 6,477 s each on 16 vCPUs (AMD EPYC, Intel Xeon).", "HSE06 single point in our DFT code, 4 runs (165 atoms): 601 to 777 s each on 16 vCPUs (AMD EPYC)."]}